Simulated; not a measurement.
{"formula": "ErCl3", "space_group": "C2/m", "property": "band gap", "method": {"name": "HSE06, without phonons or spin–orbit coupling", "program": "our DFT code"}, "notes": ["Real 4f levels can lie within the gap, and absorb light below it.", "Coordinates of k are in the reciprocal axes of the conventional cell.", "The remaining notes are on the crystal's structure and ground state.", "A real form can lie above another if it is made at high pressure or temperature. DFT can also misrank two forms, as r²SCAN puts rutile above anatase, and hcp Co above bcc.", "Er is calculated as trivalent, with its 4f electrons held in the core, so their moment and levels are left out. Its PAW file is pslibrary's, regenerated with an added f projector that was set by agreement with VASP."], "structure": {"cell": {"a": 6.743, "b": 11.64, "c": 6.32, "beta": 110.66}, "sites": [["Er", "4g", 0, 0.1663, 0], ["Cl", "4i", 0.2205, 0, 0.2508], ["Cl", "8j", 0.2414, 0.1779, 0.7561]], "relaxed_in": "r²SCAN+rVV10", "starting_structure": "a measured one from the Crystallography Open Database"}, "values": {"band_gap_eV": 6.05, "gap_type": "indirect", "valence_top_at": "Γ", "conduction_bottom_at": "zone-boundary point k = (0, 1, 0)", "least_direct_gap_eV": 6.16, "least_direct_gap_at": "zone-boundary point k = (0, 1, 0)"}, "ground_state": {"method": "r²SCAN+rVV10", "program": "our DFT code", "energy_above_hull_meV_per_atom": 12, "band_gap_eV": 5.18, "magnetic_order_without_4f_moments": "none"}, "notes_on_the_results": {"notes": ["The remaining notes are on the crystal's structure and ground state.", "The crystal lies 12 meV per atom above another structure of this formula, one built by analogy with a form of DyCl₃, in space group Cmcm."], "on_the_method": {"known_error": "In our tests on 19 halides to which it gave over 6 eV, HSE06 was 2 eV narrower than the measured gap on average."}}, "run_times": {"this_property": ["Our DFT code, HSE06 single point with band energies (8 atoms, 3×3×3 k-mesh, bands at 7 k-points): 89 s on 16 vCPUs (AMD EPYC)."]}}